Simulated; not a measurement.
{"formula": "C8H5LiO4", "space_group": "P2_1/c", "property": "refractive index and optical absorption", "method": {"name": "r²SCAN+rVV10 by independent particles, moved to HSE06's gap, without excitons, local fields, phonons or spin–orbit coupling", "program": "dft", "known_error": "In our tests on 54 crystals with direct gaps over 1.2 eV, it missed the refractive index measured below the gap by 3% on average, while Abbe numbers were about a quarter too high, and absorption near the edge was often only half the measured."}, "notes": ["Local fields, which are strong in a molecule or a molecular ion, would lower the index most along its bonds, and can halve the birefringence, though they hardly changed a carbonate's.", "Coordinates of k are in the reciprocal axes of the conventional cell.", "The remaining notes are on the crystal's structure and ground state.", "The gap in r²SCAN+rVV10 is typically 20 to 30% too narrow, by our tests."], "caution": "The crystal's structure or ground state is in some doubt; see the notes after the results.", "values": {"refractive_index_at_long_wavelengths": 1.8, "electronic_permittivity": 3.25, "refractive_index_at_589_nm": 1.86, "refractive_index_at_589_nm_by_polarisation": {"at 40° from c": 1.51, "at 39° from a": 2.0, "along b": 2.01}, "birefringence_at_long_wavelengths": 0.438, "birefringence_at_589_nm": 0.497, "abbe_number": 20, "onset_of_direct_absorption_at_1_per_μm_eV": 4.36, "onset_above_band_gap_eV": 0.13, "onset_of_direct_absorption_at_10_per_μm_eV": 4.48, "direct_absorption_at_589_nm_per_μm": 0, "efficiency_of_an_ideal_solar_cell_0.5_μm_thick_by_direct_absorption_percent": 0.0}, "structure": {"cell": {"a": 5.036, "b": 15.908, "c": 8.291, "beta": 88.6}, "sites": [["Li", "4e", 0.1996, 0.052, 0.0421], ["H", "4e", 0.0499, 0.1876, 0.1451], ["H", "4e", 0.0837, 0.5521, 0.9477], ["H", "4e", 0.1574, 0.1636, 0.694], ["H", "4e", 0.4213, 0.0397, 0.7504], ["H", "4e", 0.4336, 0.2383, 0.3265], ["C", "4e", -0.0019, 0.68, 0.8885], ["C", "4e", 0.0598, 0.7362, 0.4158], ["C", "4e", 0.1349, 0.6173, 0.9673], ["C", "4e", 0.2664, 0.7146, 0.5172], ["C", "4e", 0.3295, 0.6245, 0.5486], ["C", "4e", 0.3382, 0.6382, 0.0719], ["C", "4e", 0.4084, 0.7221, 0.093], ["C", "4e", 0.4655, 0.5731, 0.1709], ["O", "4e", 0.1631, 0.5692, 0.5113], ["O", "4e", 0.3446, 0.0878, 0.2428], ["O", "4e", 0.351, 0.4989, 0.1643], ["O", "4e", 0.4489, 0.1074, 0.8892]], "relaxed_in": "r²SCAN+rVV10", "starting_structure": "a measured one from the Crystallography Open Database"}, "ground_state": {"method": "r²SCAN+rVV10", "program": "dft", "energy_above_hull_meV_per_atom": 156, "magnetic_order": "none"}, "notes_on_the_results": {"notes": ["Every transition is moved up by 0.75 eV, which makes the least direct gap 4.34 eV, as in HSE06. The band gap in HSE06 is 4.23 eV, and without phonons nothing is absorbed between the two.", "The transition across r²SCAN+rVV10's least direct gap, at a point near k = (0.5, 0, 0.25), is weak: its Kane energy 2|p|²/m is 0.19 eV, as a mean over polarisations. The first transition at that point whose mean Kane energy is 1 eV or more lies 0.39 eV higher.", "Some polarisation reaches 1 per μm at 4.34 eV, and at 4.63 eV all of them do, a spread of 0.29 eV. The first polarisation lies along b and the last at 42° from a, 90° apart.", "Up to 11 eV, the mean ε₂, smoothed by 0.1 eV, has peaks of 5.4 at 5.3 eV, 2.1 at 6.5 eV, 1.4 at 7.2 eV and 1.3 at 10.1 eV.", "The onsets share the error of HSE06's gap. In our tests on crystals other than halides to which it gave 4 to 6 eV, HSE06 missed 14 measured band gaps by 0.4 eV on average, nearly always too narrow, and 28 edges of absorption by as much, either way.", "The remaining notes are on the crystal's structure and ground state.", "Its volume ends 5% smaller than in the measured structure from which it began."]}, "run_times": {"this_property": ["HSE06 single point with band energies (72 atoms, 8 k-points, bands at 6 k-points): 28 s on 32 vCPUs (AMD EPYC).", "r²SCAN+rVV10 single point with independent-particle optics (72 atoms, 24 k-points, 294 bands, k·p interpolation between the k-points): 63 s on 16 vCPUs (AMD EPYC).", "r²SCAN+rVV10 single point with independent-particle optics (72 atoms, 24 k-points, 1 k-point for the optics, 106 empty bands): 37 s on 16 vCPUs (AMD EPYC).", "Together these used 42 vCPU-minutes."]}}